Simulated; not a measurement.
{"formula": "Cs3ReCl8", "space_group": "P6_3mc", "property": "orbital make-up of the electronic states", "method": {"name": "r²SCAN+rVV10, with Löwdin's projections of the states", "program": "our DFT code", "known_error": "In our tests on 61 crystals, our DFT code and VASP agreed within 0.05 eV on a centre and 1 point on a share nine times in ten, but another choice of orbitals often changes a share by 10 to 60% of itself, and typically moves a centre by 0.1 eV, or by 0.3 for an early metal's d and 0.7 for a metal's p."}, "notes": ["Our DFT code projects the states on free atoms' orbitals, made orthogonal by Löwdin's method, and our own script averages over energy, so counts and shares are approximate.", "A shell's centre is the mean energy of the middle 80% of its filled states, over all its element's atoms, and its marks are the means around their 10% and 90% points. Its count includes its share of the bonds, so a formally empty shell has one too.", "Energies are from the valence-band top, and states are counted down to −12 eV, or −17 for Cs 5p and Cl 3p. A shell may have gaps between its marks, so its centre is a mean and needn't be a level. Weight in a distant band can pull a mark far out, and the centre too.", "The shares of the highest filled and the lowest empty state are means over any states that are degenerate with them. Those within 0.3 eV can differ, since a flatter band nearby can outweigh that state.", "The rest of the states lies in shells that aren't named, such as most elements' outer s, or in no orbital, as between the atoms. Most metals' empty p shells aren't projected on, so their neighbours' counts and shares take in part of that weight.", "The empty d shell of Cs isn't projected on, so the other atoms' shares take in part of that weight.", "These states are calculated without spin–orbit coupling, which would split Cs 5p and Re 5d, and could mix or swap the make-up of the band edges.", "The remaining notes are on the crystal's structure and ground state.", "The ground state's two gaps alone don't show whether spin–orbit coupling has inverted the bands.", "Without a U, the gap in r²SCAN+rVV10 of a compound with moments on an open d shell can be several times too narrow.", "The magnetic orders were compared without spin–orbit coupling, which is strong on Re, and can change which is lowest.", "r²SCAN+rVV10 can choose the wrong magnetic order, or give one to a crystal that really has none."], "caution": "The crystal's structure or ground state is in some doubt; see the notes after the results.", "values": {"filled_shells": {"Cs 5p": {"electrons_per_atom": 6.0, "centre_eV": -6.53, "lower_mark_eV": -6.7, "upper_mark_eV": -6.1}, "Re 5d": {"electrons_per_atom": 4.8, "centre_eV": -3.52, "lower_mark_eV": -4.9, "upper_mark_eV": -0.1}, "Cl 3p": {"electrons_per_atom": 5.5, "centre_eV": -2.1, "lower_mark_eV": -4.6, "upper_mark_eV": -0.5}}, "shares_within_0.3_eV_of_the_valence_band_top_percent": {"Cl 3p": 60, "Re 5d": 37, "the rest": 3}, "shares_within_0.3_eV_of_the_conduction_band_bottom_percent": {"Cl 3p": 56, "Re 5d": 41, "the rest": 2}, "shares_of_the_highest_filled_state_percent": {"Cl 3p": 54, "Re 5d": 43, "the rest": 2}, "shares_of_the_lowest_empty_state_percent": {"Cl 3p": 52, "Re 5d": 44, "the rest": 5}, "other_spins_edge_below_the_valence_band_top_eV": 0.33, "other_spins_edge_above_the_conduction_band_bottom_eV": 1.05, "top_and_bottom_have_opposite_spins": false}, "structure": {"cell": {"a": 9.997, "c": 8.815}, "sites": [["Cs", "6c", 0.1532, 0.8468, 0], ["Re", "2b", "1/3", "2/3", 0.4455], ["Cl", "2a", 0, 0, 0.2524], ["Cl", "2b", "1/3", "2/3", 0.9248], ["Cl", "6c", 0.2246, 0.7754, 0.601], ["Cl", "6c", 0.4437, 0.5563, 0.2944]], "relaxed_in": "r²SCAN+rVV10", "starting_structure": "a calculated one from the Alexandria database"}, "ground_state": {"method": "r²SCAN+rVV10", "program": "our DFT code", "energy_above_hull_meV_per_atom": 83, "magnetic_order": "ferromagnetic", "kind_of_order_is_decided_in_this_method": false}, "notes_on_the_results": {"notes": ["The highest energy at which Cs 5p holds most of the states is −6.23 eV, and the next band begins 0.80 eV above that.", "The remaining notes are on the crystal's structure and ground state.", "The magnetic order is undecided, since the lowest states are too close to rank with confidence."]}, "run_times": {"this_property": ["Our DFT code, r²SCAN+rVV10 single point with density of states (24 atoms, 4×4×4 k-mesh, 7×7×7 k-mesh for the density of states, spin-polarised): 6.8 min on 16 vCPUs (Intel Xeon)."]}}